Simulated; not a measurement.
{"formula": "Ag4ZnIn", "space_group": "P4/mmm", "property": "plasma frequency and Fermi velocity", "method": {"name": "r²SCAN", "program": "The DFT code and BoltzTraP2 26.3.1", "known_error": "In our tests on 28 metals, its plasma frequencies missed the measured ones by 13% in the median and were mostly too high, most of all in the magnets Fe and FeSn, at 1.7 and 2.6 times the measured."}, "notes": ["BoltzTraP2 interpolated the bands from 2105 irreducible k-points. The sums over the Fermi surface are at 300 K, without spin–orbit coupling. The plasma frequency is Drude's, unscreened. All electrons are taken to have one mean free path λ, which isn't calculated. Correlations that make electrons heavier are left out."], "caution": "The crystal's structure or ground state is in some doubt; see the notes after the results.", "values": {"plasma_frequency_eV": 8.39, "rms_fermi_velocity_1e5_m_per_s": 13.8, "resistivity_times_mean_free_path_1e-16_ohm_m2": 9.89, "lowest_plasma_frequency_eV": 8.07, "highest_plasma_frequency_eV": 8.54, "resistivity_times_mean_free_path_along_best_axis_1e-16_ohm_m2": 9.39, "resistivity_times_mean_free_path_along_worst_axis_1e-16_ohm_m2": 11.1}, "structure": {"cell": {"a": 3.239, "c": 10.059}, "sites": [["Ag", "2g", 0, 0, 0.3149], ["Ag", "2h", 0.5, 0.5, 0.1451], ["Zn", "1a", 0, 0, 0], ["In", "1d", 0.5, 0.5, 0.5]], "relaxed_in": "r²SCAN", "starting_structure": "a calculated one from the Alexandria database"}, "ground_state": {"method": "r²SCAN", "program": "dft", "energy_above_hull_meV_per_atom": 39, "magnetic_order": "none"}, "notes_on_the_results": {"notes": ["The plasma frequency is 8.54 eV in the ab plane and 8.07 along c, with a root mean square of 8.39. On their own k-mesh, these sums have 0.25 states per eV and atom at the Fermi level.", "The resistivity times λ is 9.39 × 10⁻¹⁶ Ω m² in the ab plane and 11.1 along c, with a harmonic mean of 9.89.", "The remaining notes are on the crystal's structure and ground state.", "The crystal's relaxation moved far from the starting structure.", "The crystal's relaxation began in space group Imma with 12 atoms in the primitive cell, and ended within 0.03 Å of the higher symmetry of space group P4/mmm.", "Another structure of this formula, one from Alexandria in space group P-1, lies 7 meV per atom below the crystal."]}, "run_times": {"this_property": ["r²SCAN single point with band energies (6 atoms, 432 k-points, bands at 144 k-points): 19 s on 4 vCPUs (Intel Xeon).", "r²SCAN single point with band energies, 7 runs (6 atoms, 432 k-points): from 8 s (bands at 320 k-points) to 18 s (bands at 844 k-points) on 16 vCPUs, summing to 95 s.", "BoltzTraP2, band interpolation and Boltzmann transport, 4 runs (6 atoms, 4 bands): from 8 s (144 irreducible k-points) to 36 s (2,105 irreducible k-points) on 4 vCPUs, summing to 69 s.", "Together these used 31 vCPU-minutes."]}}